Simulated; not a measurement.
{"formula": "Ca4AgAuN2", "space_group": "Amm2", "property": "Mössbauer parameters", "of": {"nucleus": "197Au"}, "method": {"name": "r²SCAN", "program": "dft", "known_error": "Those of linear gold(I) were 11 to 38% too small, and those of square-planar gold(III) up to 1.9 mm/s off, most of all where the measured one is near zero."}, "notes": ["Spin–orbit coupling is left out, which can move the gradients at and beside Au. In our tests it moved some heavy elements' by next to nothing, and Bi's in Bi₂Se₃ by over half.", "The line was fitted to shifts from −1.47 to +2.45 mm/s, so one outside that range may be further off."], "caution": "The crystal's structure or ground state is in some doubt; see the notes after the results.", "values": {"sites": {"Au": {"isomer_shift_mm_per_s": null, "quadrupole_splitting_mm_per_s": -1.6, "Vzz_1e21_V_per_m2": -14.4, "asymmetry": 0.55, "Vzz_axis": "along a"}}}, "structure": {"cell": {"a": 4.917, "b": 3.543, "c": 18.259}, "sites": [["Ca", "2a", 0, 0, 0], ["Ca", "2a", 0, 0, 0.1775], ["Ca", "2b", 0.5, 0, 0.3891], ["Ca", "2b", 0.5, 0, 0.5669], ["Ag", "2a", 0, 0, 0.8223], ["Au", "2b", 0.5, 0, 0.7447], ["N", "2a", 0, 0, 0.5897], ["N", "2b", 0.5, 0, 0.9764]], "relaxed_in": "r²SCAN", "starting_structure": "a calculated one from the Open Quantum Materials Database"}, "ground_state": {"method": "r²SCAN", "program": "dft", "energy_above_hull_meV_per_atom": 0, "magnetic_order": "none"}, "notes_on_the_results": {"notes": ["The parameters are for atoms at rest. Velocities are for the γ ray of 77.3 keV. The splitting has the sign of eQVzz, for the ground level's tabulated quadrupole moment Q of +547 mb (Stone, IAEA, INDC(NDS)-0833, 2021).", "At Au the isomer shift comes out as +6.55 mm/s.", "By Löwdin's projections in the DFT code, Au's d orbitals hold 9.78 electrons, and dxy + dx²−y² − (dxz + dyz)/2 − dz² is +0.01, with z along the axis of Vzz. These counts move charge from anions to cations, so they compare only between sites with like neighbours, and to about 0.03 electron. A positive imbalance makes Vzz more positive, but uneven p orbitals, which aren't counted, often outweigh it.", "The isomer shift is against a source in Pt, from the density at the nucleus by a straight line that is fitted to the measured shifts of 12 sites. It misses those by nearly a fifth of their range, so the shift isn't given as a value.", "The remaining notes are on the crystal's structure and ground state.", "The ground state's bands, in r²SCAN, touch or overlap only slightly, and that functional can close a real gap."]}, "run_times": {"this_property": ["r²SCAN single point with electric field gradients (8 atoms, 2,688 k-points): 2.1 min on 4 vCPUs (Intel Xeon).", "r²SCAN single point with electric field gradients on a coarser k-mesh as a check (8 atoms, 1,188 k-points): 2.3 min on 4 vCPUs (Intel Xeon).", "r²SCAN single point (8 atoms, 560 k-points): 34 s on 4 vCPUs (AMD EPYC).", "Together these used 20 vCPU-minutes."]}}